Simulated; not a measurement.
{"material": "ScCo on Ge(110)", "family": "metallic compounds on silicon and germanium", "design": {"semiconductor": "Ge", "face": "(110)", "contact": "ScCo"}, "name": "ScCo on Ge(110)", "semiconductor": "Ge", "semiconductor_face": "(110)", "contact": "ScCo", "contact_structure": "relaxed from COD 1523971", "contact_space_group": "Pm-3m", "spin": "none, so any magnetic order is left out", "terminating_element": null, "segregated_element": null, "method": "Periodic cells of alternating semiconductor and contact, each with two interfaces and its own orientation of the contact, which takes the strain. The learned potential PET-MAD chose each cell's endings and arrangement. Our DFT code then relaxed all but the semiconductor's middle in r²SCAN (PAW, 480 eV). A barrier joins r²SCAN's Fermi level to the bulk's HSE06 band edges through the electrostatic potential in that middle, with spin–orbit coupling in the valence edge. It and the interface energy are means of the cell's two interfaces. The interface energy is against the bulk semiconductor and the strained contact, whose strain energy is the learned potential's, at the chemical potentials given, which are in the middle of any range that is left free, and against the pure element for any added atoms. That with no reservoir has each cell at the potentials that favour it least, of those that the two crystals allow. A relaxation has settled once its forces are under 0.12 eV/Å and the next step promises under 0.03 eV, or once they are under 0.35 eV/Å and two steps have gained under 0.03 eV.", "check_against_measurements": {"summary": "This method failed its comparison with measurements on such contacts. Against published barriers of 12 compound contacts on Si and Ge, half of them sputtered nitrides and most with one reading, it was 0.30 eV off (root mean square). The difference between two contacts was 0.36 eV off, which is worse than the 0.26 eV of predicting none, and had the right sign in only 7 of 18 pairs that differ by 0.2 eV or more. Three of the nitrides, including the worst miss, had an amorphous layer at the interface, which the calculation lacks, but it fails without them too. SiGe and interface energies are unchecked. So these values are this method's, and aren't known to be a real contact's.", "properties": {}}, "known_limit": "In the comparison with measurements, six of the seven contacts on Ge whose electron barriers were calculated under 0.35 eV measure 0.49 to 0.60 eV. So a low calculated electron barrier on Ge, or a high one for holes, is probably not a real contact's.", "notes": ["every interface is clean and at 0 K; the search lets the outer 3 to 4 Å of each crystal mix, which for a reactive metal can take up most or all of the contact, as that may be only 11 Å thick", "the search is short and can miss the lowest arrangement, and the barriers have no image lowering or band bending", "the k-mesh is shifted to leave out the zone's centre, so states at a band's very edge aren't sampled; a negative barrier means that the Fermi level lies in the band, and its size is rough", "VASP supplied the band edges' small steps from the k-mesh to the true extrema, and the spin–orbit shift"], "caution": "Some of these results are doubtful; see the notes after them.", "electron_barrier_eV": 0.44, "hole_barrier_eV": 0.21, "hse06_band_gap_eV": 0.65, "interface_energy_J_per_m2": -0.43, "interface_energy_with_no_reservoir_J_per_m2": -0.18, "values_are": "means over the cells", "cells_without_a_result": 0, "barrier_standard_error_eV": 0.08, "barrier_standard_error_is": "from the 0.14 eV by which such a contact's cells usually scatter", "chemical_potentials_against_the_elements_eV": {"Ge": 0.0, "Sc": -0.32, "Co": -0.32}, "cells": [{"contact_face": "(110)", "contact_strains_percent": [4.4, 4.4], "area_angstrom2": 45.6, "formula": "Co19Ge49Sc24", "electron_barrier_eV": 0.52, "hole_barrier_eV": 0.13, "interface_energy_J_per_m2": -0.65, "depth_of_the_deepest_atom_whose_bonding_differs_from_the_bulks_angstrom": 4.0, "k_mesh": [6, 4, 1], "largest_force_eV_per_angstrom": 0.04, "relaxation_settled": true, "thickest_mixed_layer_angstrom": 5.0, "contact_atoms": 43, "contact_atoms_over_3.6_angstrom_from_the_semiconductors": 17, "structure_from_the_learned_potential": {"lattice_angstrom": [[0.0, 5.676, 0.0], [-8.027, 0.0, 0.0], [2.883, -0.478, 38.866]], "species": ["Sc", "Sc", "Co", "Co", "Co", "Sc", "Ge", "Ge", "Sc", "Co", "Sc", "Co", "Ge", "Ge", "Sc", "Sc", "Ge", "Ge", "Sc", "Ge", "Ge", "Ge", "Ge", "Ge", "Ge", "Ge", "Ge", "Ge", "Ge", "Ge", "Ge", "Ge", "Ge", "Ge", "Ge", "Ge", "Ge", "Ge", "Ge", "Ge", "Ge", "Ge", "Ge", "Ge", "Ge", "Ge", "Ge", "Ge", "Ge", "Ge", "Ge", "Ge", "Ge", "Ge", "Ge", "Sc", "Sc", "Ge", "Ge", "Ge", "Co", "Ge", "Sc", "Sc", "Co", "Co", "Ge", "Ge", "Ge", "Co", "Sc", "Sc", "Co", "Sc", "Co", "Co", "Co", "Sc", "Sc", "Sc", "Co", "Co", "Co", "Sc", "Sc", "Sc", "Co", "Co", "Co", "Sc", "Sc", "Sc"], "cartesian_positions_angstrom": [[-8.005, 1.148, -15.609], [-5.492, 3.035, -15.497], [-0.08, 4.029, -15.413], [-2.685, 2.225, -15.361], [-5.549, 0.268, -15.21], [-2.74, 5.016, -15.267], [-1.118, 2.598, -13.66], [-5.109, 4.412, -13.239], [-7.773, 5.102, -13.089], [-6.82, 2.483, -13.176], [-4.056, 1.541, -13.107], [-2.824, 3.966, -13.02], [-2.188, 0.019, -11.583], [-6.204, 1.135, -11.269], [-0.826, 2.443, -10.877], [-5.9, 3.886, -10.56], [-3.293, 3.583, -10.759], [-0.086, 5.46, -10.218], [-3.902, 1.096, -9.578], [-5.953, 2.694, -8.1], [-2.063, 2.751, -8.163], [-4.027, 4.355, -8.123], [-8.021, 4.176, -8.06], [-6.02, 1.419, -6.02], [-2.007, 1.419, -6.02], [-4.013, 0.0, -6.02], [0.0, 0.0, -6.02], [-4.013, 4.257, -4.013], [0.0, 4.257, -4.013], [-2.007, 2.838, -4.013], [-6.02, 2.838, -4.013], [-2.007, 1.419, -2.007], [-6.02, 1.419, -2.007], [0.0, 0.0, -2.007], [-4.013, 0.0, -2.007], [0.0, 4.257, 0.0], [-4.013, 4.257, 0.0], [-6.02, 2.838, 0.0], [-2.007, 2.838, 0.0], [-6.02, 1.419, 2.007], [-2.007, 1.419, 2.007], [-4.013, 0.0, 2.007], [0.0, 0.0, 2.007], [-4.013, 4.257, 4.013], [0.0, 4.257, 4.013], [-2.007, 2.838, 4.013], [-6.02, 2.838, 4.013], [-2.007, 1.419, 6.02], [-6.02, 1.419, 6.02], [0.0, 0.0, 6.02], [-4.013, 0.0, 6.02], [-3.866, 4.245, 8.023], [-0.064, 4.102, 7.922], [-5.963, 2.82, 8.264], [-2.021, 2.55, 8.206], [-5.891, 5.703, 9.231], [-2.167, 5.758, 9.795], [-7.959, 4.359, 10.481], [-8.054, 1.485, 10.708], [-4.172, 1.434, 10.906], [-6.144, 2.772, 10.744], [-4.102, 4.298, 11.201], [-1.742, 3.386, 12.337], [-6.269, 5.487, 12.415], [-4.655, 2.572, 12.842], [-3.318, 0.469, 12.886], [-1.036, 0.489, 13.191], [-6.928, 2.624, 13.166], [-4.223, 4.361, 14.164], [-7.917, 1.513, 15.036], [-2.451, 2.34, 15.12], [-5.229, 1.132, 15.038], [-2.242, 5.197, 15.077], [-7.788, 4.423, 15.105], [-6.535, 5.484, 17.182], [-3.831, 1.585, 17.198], [-1.152, 3.471, 17.136], [-6.603, 2.569, 17.299], [-3.878, 4.466, 17.078], [-1.149, 0.596, 17.246], [-5.18, 3.525, 19.252], [-2.524, 5.369, 19.268], [-7.882, 1.638, 19.315], [-5.194, 0.647, 19.273], [-2.488, 2.574, 19.243], [-7.881, 4.486, 19.307], [-3.838, 1.625, 21.293], [-1.17, 3.531, 21.418], [-6.581, 5.4, 21.386], [-3.825, 4.435, 21.312], [-1.2, 0.661, 21.407], [-6.566, 2.62, 21.352]]}, "structure_relaxed_in_r2scan": {"lattice_angstrom": [[0.0, 5.676, 0.0], [-8.027, 0.0, 0.0], [2.975, -0.497, 38.831]], "species": ["Sc", "Sc", "Co", "Co", "Co", "Sc", "Ge", "Ge", "Sc", "Co", "Sc", "Co", "Ge", "Ge", "Sc", "Sc", "Ge", "Ge", "Sc", "Ge", "Ge", "Ge", "Ge", "Ge", "Ge", "Ge", "Ge", "Ge", "Ge", "Ge", "Ge", "Ge", "Ge", "Ge", "Ge", "Ge", "Ge", "Ge", "Ge", "Ge", "Ge", "Ge", "Ge", "Ge", "Ge", "Ge", "Ge", "Ge", "Ge", "Ge", "Ge", "Ge", "Ge", "Ge", "Ge", "Sc", "Sc", "Ge", "Ge", "Ge", "Co", "Ge", "Sc", "Sc", "Co", "Co", "Ge", "Ge", "Ge", "Co", "Sc", "Sc", "Co", "Sc", "Co", "Co", "Co", "Sc", "Sc", "Sc", "Co", "Co", "Co", "Sc", "Sc", "Sc", "Co", "Co", "Co", "Sc", "Sc", "Sc"], "cartesian_positions_angstrom": [[-8.089, 1.071, -15.582], [-5.579, 3.046, -15.437], [-0.258, 3.92, -15.322], [-2.652, 2.217, -15.328], [-5.62, 0.237, -15.148], [-2.89, 5.044, -15.343], [-1.055, 2.4, -13.554], [-4.968, 4.357, -13.16], [-7.674, 5.003, -13.079], [-6.768, 2.306, -13.207], [-3.977, 1.544, -13.141], [-2.571, 3.994, -13.188], [-2.184, -0.015, -11.579], [-6.148, 1.1, -11.292], [-0.884, 2.512, -10.806], [-5.9, 3.921, -10.493], [-3.36, 3.539, -11.014], [-0.082, 5.526, -10.194], [-3.857, 1.177, -9.58], [-5.936, 2.709, -8.086], [-2.064, 2.792, -8.13], [-4.042, 4.408, -8.128], [-8.013, 4.195, -8.051], [-6.02, 1.419, -6.02], [-2.007, 1.419, -6.02], [-4.013, 0.0, -6.02], [0.0, 0.0, -6.02], [-4.013, 4.257, -4.013], [0.0, 4.257, -4.013], [-2.007, 2.838, -4.013], [-6.02, 2.838, -4.013], [-2.007, 1.419, -2.007], [-6.02, 1.419, -2.007], [0.0, 0.0, -2.007], [-4.013, 0.0, -2.007], [0.0, 4.257, 0.0], [-4.013, 4.257, 0.0], [-6.02, 2.838, 0.0], [-2.007, 2.838, 0.0], [-6.02, 1.419, 2.007], [-2.007, 1.419, 2.007], [-4.013, 0.0, 2.007], [0.0, 0.0, 2.007], [-4.013, 4.257, 4.013], [0.0, 4.257, 4.013], [-2.007, 2.838, 4.013], [-6.02, 2.838, 4.013], [-2.007, 1.419, 6.02], [-6.02, 1.419, 6.02], [0.0, 0.0, 6.02], [-4.013, 0.0, 6.02], [-3.821, 4.256, 8.04], [-0.052, 4.104, 7.916], [-5.93, 2.866, 8.217], [-2.009, 2.516, 8.218], [-5.871, 5.711, 9.207], [-2.156, 5.801, 9.898], [-7.949, 4.372, 10.504], [-8.004, 1.535, 10.701], [-4.154, 1.515, 10.871], [-6.088, 2.813, 10.672], [-4.091, 4.274, 11.227], [-1.731, 3.326, 12.341], [-6.257, 5.512, 12.451], [-4.672, 2.564, 12.867], [-3.374, 0.477, 12.861], [-1.107, 0.453, 13.221], [-6.938, 2.64, 13.16], [-4.261, 4.375, 14.168], [-7.963, 1.477, 14.998], [-2.5, 2.34, 15.094], [-5.243, 1.143, 15.04], [-2.27, 5.174, 15.078], [-7.825, 4.402, 15.11], [-6.554, 5.475, 17.163], [-3.852, 1.579, 17.194], [-1.188, 3.47, 17.131], [-6.62, 2.547, 17.284], [-3.896, 4.45, 17.083], [-1.184, 0.601, 17.231], [-5.2, 3.523, 19.25], [-2.55, 5.374, 19.269], [-7.902, 1.623, 19.295], [-5.204, 0.642, 19.271], [-2.52, 2.568, 19.238], [-7.895, 4.467, 19.292], [-3.849, 1.619, 21.324], [-1.192, 3.512, 21.389], [-6.586, 5.386, 21.364], [-3.833, 4.411, 21.321], [-1.214, 0.678, 21.396], [-6.562, 2.586, 21.351]]}}, {"contact_face": "(210)", "contact_strains_percent": [4.4, -0.9], "area_angstrom2": 68.3, "formula": "Co27Ge91Sc33", "electron_barrier_eV": 0.41, "hole_barrier_eV": 0.24, "interface_energy_J_per_m2": -0.38, "rough_electron_barriers_at_the_semiconductors_upper_and_lower_faces_from_the_field_in_its_middle_eV": [0.48, 0.35], "k_mesh": [4, 4, 1], "largest_force_eV_per_angstrom": 0.059, "relaxation_settled": true, "thickest_mixed_layer_angstrom": 4.6, "contact_atoms": 60, "contact_atoms_over_3.6_angstrom_from_the_semiconductors": 19, "structure_from_the_learned_potential": {"lattice_angstrom": [[4.013, 5.676, 0.0], [-8.027, 5.676, 0.0], [-3.179, 2.044, 43.26]], "species": ["Sc", "Sc", "Sc", "Co", "Co", "Ge", "Sc", "Sc", "Sc", "Co", "Co", "Co", "Ge", "Ge", "Ge", "Co", "Ge", "Ge", "Sc", "Sc", "Ge", "Sc", "Sc", "Ge", "Ge", "Ge", "Ge", "Ge", "Ge", "Ge", "Ge", "Ge", "Ge", "Ge", "Ge", "Ge", "Ge", "Ge", "Ge", "Ge", "Ge", "Ge", "Ge", "Ge", "Ge", "Ge", "Ge", "Ge", "Ge", "Ge", "Ge", "Ge", "Ge", "Ge", "Ge", "Ge", "Ge", "Ge", "Ge", "Ge", "Ge", "Ge", "Ge", "Ge", "Ge", "Ge", "Ge", "Ge", "Ge", "Ge", "Ge", "Ge", "Ge", "Ge", "Ge", "Ge", "Ge", "Ge", "Ge", "Ge", "Ge", "Ge", "Ge", "Ge", "Ge", "Ge", "Ge", "Ge", "Ge", "Ge", "Ge", "Ge", "Ge", "Ge", "Ge", "Ge", "Ge", "Ge", "Ge", "Ge", "Ge", "Sc", "Sc", "Sc", "Sc", "Ge", "Ge", "Ge", "Co", "Sc", "Ge", "Ge", "Co", "Co", "Co", "Sc", "Sc", "Sc", "Ge", "Co", "Co", "Sc", "Sc", "Sc", "Co", "Co", "Co", "Sc", "Sc", "Sc", "Co", "Co", "Co", "Sc", "Sc", "Sc", "Co", "Co", "Co", "Sc", "Sc", "Sc", "Co", "Co", "Co", "Sc", "Sc", "Sc", "Co", "Co", "Co"], "cartesian_positions_angstrom": [[-0.497, 6.197, -18.324], [2.215, 4.428, -18.062], [-3.192, 8.059, -18.311], [1.941, 7.12, -17.869], [-3.348, 10.703, -17.553], [-0.476, 8.84, -17.723], [-1.965, 3.969, -16.858], [0.592, 1.962, -16.91], [-4.825, 5.749, -16.648], [-4.614, 8.217, -16.237], [-2.301, 6.667, -16.149], [0.259, 5.169, -16.107], [-2.581, 9.293, -15.788], [1.967, 3.918, -15.213], [2.22, 6.636, -15.7], [-3.986, 11.023, -14.754], [-3.231, 4.761, -14.486], [-6.21, 6.968, -14.401], [-0.198, 7.972, -15.07], [-0.54, 2.86, -14.126], [-0.998, 5.66, -14.201], [-3.52, 7.439, -13.95], [1.702, 5.723, -13.175], [-3.899, 10.126, -12.488], [-5.965, 8.449, -12.238], [-3.944, 4.364, -12.086], [-1.85, 8.562, -12.211], [-2.18, 2.649, -11.955], [-0.153, 4.179, -11.861], [-3.983, 11.281, -10.193], [-6.037, 7.128, -10.115], [-3.981, 5.788, -10.07], [-1.982, 7.227, -10.094], [2.02, 7.002, -9.942], [-0.052, 5.678, -9.929], [-4.004, 9.945, -8.086], [-6.012, 8.499, -8.058], [-4.004, 4.307, -8.069], [-2.03, 2.83, -8.006], [-1.989, 8.544, -8.022], [-0.013, 4.211, -7.98], [-2.007, 7.095, -6.02], [-6.02, 7.095, -6.02], [2.007, 7.095, -6.02], [-4.013, 5.676, -6.02], [-8.027, 5.676, -6.02], [0.0, 5.676, -6.02], [-4.013, 4.257, -4.013], [-4.013, 9.932, -4.013], [0.0, 4.257, -4.013], [-2.007, 8.514, -4.013], [-6.02, 8.514, -4.013], [-2.007, 2.838, -4.013], [-2.007, 7.095, -2.007], [-6.02, 7.095, -2.007], [2.007, 7.095, -2.007], [-4.013, 5.676, -2.007], [-8.027, 5.676, -2.007], [0.0, 5.676, -2.007], [-4.013, 4.257, 0.0], [-4.013, 9.932, 0.0], [0.0, 4.257, 0.0], [-2.007, 8.514, 0.0], [-6.02, 8.514, 0.0], [-2.007, 2.838, 0.0], [-2.007, 7.095, 2.007], [-6.02, 7.095, 2.007], [2.007, 7.095, 2.007], [-4.013, 5.676, 2.007], [-8.027, 5.676, 2.007], [0.0, 5.676, 2.007], [-4.013, 4.257, 4.013], [-4.013, 9.932, 4.013], [0.0, 4.257, 4.013], [-2.007, 8.514, 4.013], [-6.02, 8.514, 4.013], [-2.007, 2.838, 4.013], [-2.007, 7.095, 6.02], [-6.02, 7.095, 6.02], [2.007, 7.095, 6.02], [-4.013, 5.676, 6.02], [-8.027, 5.676, 6.02], [0.0, 5.676, 6.02], [-1.963, 8.595, 7.948], [-0.051, 4.176, 8.008], [2.021, 2.865, 8.018], [-3.991, 9.952, 8.023], [-2.07, 2.778, 8.062], [-3.985, 4.339, 8.133], [-1.997, 7.172, 9.884], [-0.15, 5.557, 10.011], [0.05, 0.07, 10.01], [1.912, 6.934, 10.039], [-5.94, 7.189, 10.068], [-3.963, 5.687, 10.308], [-1.374, 8.438, 11.976], [-2.71, 2.582, 12.018], [-3.972, 10.031, 12.034], [-0.883, 4.518, 12.179], [-5.737, 8.287, 12.279], [-2.591, 6.134, 12.879], [-5.369, 5.548, 12.925], [-0.182, 2.107, 13.248], [1.602, 4.901, 13.712], [-3.277, 8.377, 14.156], [-3.79, 11.071, 14.401], [1.339, 7.501, 14.533], [-4.634, 3.497, 14.638], [-3.723, 5.723, 14.94], [-1.423, 4.821, 15.136], [-5.181, 7.347, 15.726], [0.757, 3.42, 15.839], [-4.918, 9.698, 16.048], [0.741, 5.839, 16.178], [-1.837, 7.603, 16.213], [-0.779, 1.144, 16.644], [-6.073, 4.844, 16.61], [-3.375, 2.893, 16.921], [-3.184, 5.614, 17.277], [-6.399, 7.701, 17.582], [-0.845, 3.789, 17.608], [-3.657, 8.312, 18.049], [1.721, 4.552, 18.275], [-0.828, 6.364, 18.274], [-1.17, 9.022, 18.788], [-3.768, 10.974, 18.726], [1.612, 7.175, 18.893], [-5.304, 6.034, 19.449], [0.034, 2.231, 19.579], [-2.581, 4.128, 19.648], [-2.728, 6.794, 20.201], [-5.404, 8.648, 20.192], [-0.046, 4.894, 20.318], [-2.876, 9.427, 20.789], [2.496, 5.652, 20.956], [-0.198, 7.54, 20.934], [-4.324, 4.529, 21.51], [-7.009, 6.415, 21.537], [-1.659, 2.632, 21.611], [-4.437, 7.186, 22.196], [0.894, 3.364, 22.263], [-1.758, 5.302, 22.373], [-1.924, 7.935, 22.931], [-4.568, 9.825, 22.933], [0.736, 6.034, 23.005], [-5.991, 4.924, 23.42], [-0.779, 1.2, 23.63], [-3.41, 3.002, 23.595], [-3.526, 5.626, 24.329], [-6.238, 7.48, 24.364], [-0.862, 3.722, 24.416]]}, "structure_relaxed_in_r2scan": {"lattice_angstrom": [[4.013, 5.676, 0.0], [-8.027, 5.676, 0.0], [-3.157, 2.037, 43.242]], "species": ["Sc", "Sc", "Sc", "Co", "Co", "Ge", "Sc", "Sc", "Sc", "Co", "Co", "Co", "Ge", "Ge", "Ge", "Co", "Ge", "Ge", "Sc", "Sc", "Ge", "Sc", "Sc", "Ge", "Ge", "Ge", "Ge", "Ge", "Ge", "Ge", "Ge", "Ge", "Ge", "Ge", "Ge", "Ge", "Ge", "Ge", "Ge", "Ge", "Ge", "Ge", "Ge", "Ge", "Ge", "Ge", "Ge", "Ge", "Ge", "Ge", "Ge", "Ge", "Ge", "Ge", "Ge", "Ge", "Ge", "Ge", "Ge", "Ge", "Ge", "Ge", "Ge", "Ge", "Ge", "Ge", "Ge", "Ge", "Ge", "Ge", "Ge", "Ge", "Ge", "Ge", "Ge", "Ge", "Ge", "Ge", "Ge", "Ge", "Ge", "Ge", "Ge", "Ge", "Ge", "Ge", "Ge", "Ge", "Ge", "Ge", "Ge", "Ge", "Ge", "Ge", "Ge", "Ge", "Ge", "Ge", "Ge", "Ge", "Ge", "Sc", "Sc", "Sc", "Sc", "Ge", "Ge", "Ge", "Co", "Sc", "Ge", "Ge", "Co", "Co", "Co", "Sc", "Sc", "Sc", "Ge", "Co", "Co", "Sc", "Sc", "Sc", "Co", "Co", "Co", "Sc", "Sc", "Sc", "Co", "Co", "Co", "Sc", "Sc", "Sc", "Co", "Co", "Co", "Sc", "Sc", "Sc", "Co", "Co", "Co", "Sc", "Sc", "Sc", "Co", "Co", "Co"], "cartesian_positions_angstrom": [[-0.524, 6.228, -18.294], [2.191, 4.442, -18.035], [-3.186, 8.064, -18.276], [1.914, 7.162, -17.774], [-3.363, 10.703, -17.54], [-0.461, 8.884, -17.716], [-1.978, 3.998, -16.806], [0.598, 1.956, -16.878], [-4.837, 5.76, -16.62], [-4.593, 8.276, -16.244], [-2.31, 6.638, -16.157], [0.264, 5.153, -16.152], [-2.534, 9.288, -15.788], [1.956, 3.928, -15.194], [2.246, 6.599, -15.617], [-3.928, 10.977, -14.743], [-3.254, 4.773, -14.434], [-6.228, 6.945, -14.343], [-0.16, 7.95, -15.09], [-0.51, 2.863, -14.107], [-1.002, 5.662, -14.225], [-3.501, 7.513, -13.987], [1.626, 5.718, -13.12], [-3.909, 10.131, -12.473], [-5.987, 8.46, -12.23], [-3.945, 4.333, -12.042], [-1.868, 8.555, -12.183], [-2.18, 2.644, -11.939], [-0.182, 4.157, -11.822], [-3.985, 11.278, -10.186], [-6.033, 7.121, -10.121], [-3.97, 5.788, -10.053], [-1.977, 7.234, -10.078], [2.027, 7.006, -9.919], [-0.055, 5.691, -9.917], [-4.004, 9.944, -8.082], [-6.011, 8.495, -8.063], [-4.007, 4.296, -8.061], [-2.028, 2.834, -7.991], [-1.994, 8.537, -8.017], [-0.006, 4.212, -7.978], [-2.007, 7.095, -6.02], [-6.02, 7.095, -6.02], [2.007, 7.095, -6.02], [-4.013, 5.676, -6.02], [-8.027, 5.676, -6.02], [0.0, 5.676, -6.02], [-4.013, 4.257, -4.013], [-4.013, 9.932, -4.013], [0.0, 4.257, -4.013], [-2.007, 8.514, -4.013], [-6.02, 8.514, -4.013], [-2.007, 2.838, -4.013], [-2.007, 7.095, -2.007], [-6.02, 7.095, -2.007], [2.007, 7.095, -2.007], [-4.013, 5.676, -2.007], [-8.027, 5.676, -2.007], [0.0, 5.676, -2.007], [-4.013, 4.257, 0.0], [-4.013, 9.932, 0.0], [0.0, 4.257, 0.0], [-2.007, 8.514, 0.0], [-6.02, 8.514, 0.0], [-2.007, 2.838, 0.0], [-2.007, 7.095, 2.007], [-6.02, 7.095, 2.007], [2.007, 7.095, 2.007], [-4.013, 5.676, 2.007], [-8.027, 5.676, 2.007], [0.0, 5.676, 2.007], [-4.013, 4.257, 4.013], [-4.013, 9.932, 4.013], [0.0, 4.257, 4.013], [-2.007, 8.514, 4.013], [-6.02, 8.514, 4.013], [-2.007, 2.838, 4.013], [-2.007, 7.095, 6.02], [-6.02, 7.095, 6.02], [2.007, 7.095, 6.02], [-4.013, 5.676, 6.02], [-8.027, 5.676, 6.02], [0.0, 5.676, 6.02], [-1.957, 8.596, 7.938], [-0.043, 4.18, 7.998], [2.021, 2.865, 8.001], [-3.99, 9.945, 8.012], [-2.063, 2.778, 8.057], [-3.971, 4.336, 8.124], [-1.978, 7.166, 9.864], [-0.139, 5.553, 9.999], [0.054, 0.064, 10.001], [1.925, 6.942, 10.048], [-5.94, 7.19, 10.043], [-3.962, 5.704, 10.289], [-1.394, 8.43, 11.937], [-2.741, 2.596, 12.02], [-3.992, 10.047, 12.026], [-0.896, 4.519, 12.175], [-5.745, 8.298, 12.227], [-2.629, 6.112, 12.851], [-5.408, 5.531, 12.899], [-0.166, 2.124, 13.264], [1.576, 4.853, 13.708], [-3.28, 8.378, 14.094], [-3.808, 11.06, 14.383], [1.324, 7.498, 14.507], [-4.698, 3.477, 14.626], [-3.752, 5.682, 14.901], [-1.412, 4.764, 15.124], [-5.117, 7.337, 15.728], [0.781, 3.42, 15.833], [-4.892, 9.684, 16.066], [0.714, 5.864, 16.196], [-1.877, 7.584, 16.228], [-0.784, 1.17, 16.611], [-6.093, 4.868, 16.575], [-3.409, 2.896, 16.901], [-3.188, 5.615, 17.233], [-6.366, 7.686, 17.576], [-0.85, 3.791, 17.59], [-3.644, 8.32, 18.059], [1.715, 4.557, 18.245], [-0.849, 6.359, 18.281], [-1.147, 9.015, 18.822], [-3.777, 10.993, 18.742], [1.6, 7.178, 18.875], [-5.282, 6.041, 19.428], [0.039, 2.24, 19.561], [-2.584, 4.138, 19.613], [-2.718, 6.793, 20.243], [-5.408, 8.673, 20.203], [-0.038, 4.894, 20.315], [-2.864, 9.443, 20.801], [2.499, 5.654, 20.944], [-0.185, 7.544, 20.94], [-4.308, 4.54, 21.518], [-6.99, 6.424, 21.536], [-1.659, 2.65, 21.607], [-4.441, 7.202, 22.202], [0.898, 3.373, 22.272], [-1.76, 5.307, 22.369], [-1.926, 7.948, 22.94], [-4.556, 9.846, 22.935], [0.742, 6.042, 23.006], [-5.967, 4.922, 23.433], [-0.789, 1.201, 23.635], [-3.418, 3.014, 23.624], [-3.526, 5.658, 24.347], [-6.24, 7.467, 24.353], [-0.86, 3.73, 24.407]]}}, {"contact_face": "(111)", "contact_strains_percent": [4.4, 2.3], "area_angstrom2": 91.1, "formula": "Co35Ge104Sc43", "electron_barrier_eV": 0.39, "hole_barrier_eV": 0.27, "interface_energy_J_per_m2": -0.26, "k_mesh": [4, 2, 1], "largest_force_eV_per_angstrom": 0.052, "relaxation_settled": true, "thickest_mixed_layer_angstrom": 3.3, "contact_atoms": 78, "contact_atoms_over_3.6_angstrom_from_the_semiconductors": 31, "structure_from_the_learned_potential": {"lattice_angstrom": [[-8.027, 0.0, 0.0], [-4.013, -11.351, 0.0], [-2.856, -5.553, 39.225]], "species": ["Co", "Co", "Co", "Co", "Co", "Sc", "Sc", "Sc", "Sc", "Sc", "Co", "Co", "Ge", "Co", "Ge", "Ge", "Ge", "Ge", "Co", "Co", "Ge", "Ge", "Sc", "Sc", "Ge", "Sc", "Sc", "Sc", "Sc", "Ge", "Ge", "Ge", "Ge", "Ge", "Ge", "Ge", "Ge", "Ge", "Ge", "Ge", "Ge", "Ge", "Ge", "Ge", "Ge", "Ge", "Ge", "Ge", "Ge", "Ge", "Ge", "Ge", "Ge", "Ge", "Ge", "Ge", "Ge", "Ge", "Ge", "Ge", "Ge", "Ge", "Ge", "Ge", "Ge", "Ge", "Ge", "Ge", "Ge", "Ge", "Ge", "Ge", "Ge", "Ge", "Ge", "Ge", "Ge", "Ge", "Ge", "Ge", "Ge", "Ge", "Ge", "Ge", "Ge", "Ge", "Ge", "Ge", "Ge", "Ge", "Ge", "Ge", "Ge", "Ge", "Ge", "Ge", "Ge", "Ge", "Ge", "Ge", "Ge", "Ge", "Ge", "Ge", "Ge", "Ge", "Ge", "Ge", "Ge", "Ge", "Ge", "Ge", "Ge", "Ge", "Ge", "Ge", "Ge", "Sc", "Sc", "Co", "Sc", "Sc", "Sc", "Ge", "Co", "Ge", "Ge", "Sc", "Sc", "Ge", "Co", "Ge", "Ge", "Ge", "Ge", "Co", "Co", "Sc", "Sc", "Sc", "Sc", "Sc", "Co", "Co", "Co", "Co", "Co", "Sc", "Sc", "Sc", "Sc", "Sc", "Co", "Co", "Co", "Co", "Co", "Sc", "Sc", "Sc", "Sc", "Sc", "Co", "Co", "Co", "Co", "Co", "Sc", "Sc", "Sc", "Sc", "Sc", "Co", "Co", "Co", "Co", "Co", "Sc", "Sc", "Sc", "Sc", "Sc"], "cartesian_positions_angstrom": [[-6.891, -7.849, -16.225], [-10.815, -10.463, -16.147], [-2.786, -1.305, -16.177], [-2.84, -5.771, -16.149], [-6.876, -3.368, -16.151], [-4.187, -3.608, -15.506], [-8.139, -10.421, -15.392], [-3.843, -8.194, -15.117], [-8.078, -5.618, -15.137], [-8.241, -1.325, -14.988], [-5.529, -1.353, -14.452], [-2.032, -3.651, -14.313], [-6.421, -8.596, -14.152], [-5.515, -6.048, -14.049], [-3.212, -1.474, -13.903], [-2.546, -5.984, -13.869], [-10.42, -10.472, -13.826], [-6.281, -3.715, -13.87], [-5.926, -10.864, -13.842], [-8.826, -7.993, -13.77], [-8.412, -3.346, -12.735], [-7.282, -6.652, -12.576], [-3.865, -4.01, -12.38], [-7.931, -10.096, -12.321], [-4.419, -6.922, -12.183], [-4.404, -9.744, -12.136], [-6.326, -1.496, -12.04], [-1.814, -1.382, -11.621], [-9.811, -7.389, -11.553], [-5.969, -3.943, -10.263], [-1.952, -4.036, -10.256], [-7.912, -5.54, -10.252], [-10.015, -9.869, -10.172], [-6.164, -9.938, -10.092], [-4.114, -0.305, -10.09], [-7.977, -0.103, -10.02], [-4.031, -5.576, -10.02], [-8.001, -7.011, -8.14], [-9.985, -8.519, -8.076], [-6.058, -8.542, -8.055], [-1.998, -2.866, -8.057], [-4.016, -7.111, -8.058], [-6.024, -2.887, -8.035], [-8.01, -1.44, -7.983], [-4.035, -1.473, -7.968], [-10.033, -9.932, -6.02], [-6.02, -9.932, -6.02], [-6.02, -4.257, -6.02], [-2.007, -4.257, -6.02], [-8.027, -5.676, -6.02], [-4.013, -5.676, -6.02], [-8.027, -11.351, -6.02], [-4.013, -11.351, -6.02], [-8.027, -7.095, -4.013], [-4.013, -7.095, -4.013], [-4.013, -1.419, -4.013], [-8.027, -1.419, -4.013], [-6.02, -2.838, -4.013], [-2.007, -2.838, -4.013], [-6.02, -8.514, -4.013], [-10.033, -8.514, -4.013], [-6.02, -4.257, -2.007], [-2.007, -4.257, -2.007], [-6.02, -9.932, -2.007], [-10.033, -9.932, -2.007], [-8.027, -11.351, -2.007], [-4.013, -11.351, -2.007], [-4.013, -5.676, -2.007], [-8.027, -5.676, -2.007], [-4.013, -1.419, 0.0], [-8.027, -1.419, 0.0], [-4.013, -7.095, 0.0], [-8.027, -7.095, 0.0], [-6.02, -8.514, 0.0], [-10.033, -8.514, 0.0], [-2.007, -2.838, 0.0], [-6.02, -2.838, 0.0], [-6.02, -9.932, 2.007], [-10.033, -9.932, 2.007], [-2.007, -4.257, 2.007], [-6.02, -4.257, 2.007], [-4.013, -5.676, 2.007], [-8.027, -5.676, 2.007], [-4.013, -11.351, 2.007], [-8.027, -11.351, 2.007], [-4.013, -7.095, 4.013], [-8.027, -7.095, 4.013], [-8.027, -1.419, 4.013], [-4.013, -1.419, 4.013], [-2.007, -2.838, 4.013], [-6.02, -2.838, 4.013], [-10.033, -8.514, 4.013], [-6.02, -8.514, 4.013], [-2.007, -4.257, 6.02], [-6.02, -4.257, 6.02], [-10.033, -9.932, 6.02], [-6.02, -9.932, 6.02], [-4.013, -11.351, 6.02], [-8.027, -11.351, 6.02], [-8.027, -5.676, 6.02], [-4.013, -5.676, 6.02], [-8.056, -7.226, 7.9], [-4.024, -7.079, 7.974], [-6.003, -8.528, 7.992], [-1.951, -2.816, 8.034], [-10.103, -8.56, 8.084], [-3.987, -1.394, 8.064], [-6.014, -2.865, 8.114], [-7.985, -1.314, 8.135], [-7.98, -5.939, 9.95], [-1.912, -4.301, 10.046], [-6.057, -9.723, 10.12], [-4.004, -5.915, 10.128], [-6.049, -4.447, 10.135], [-3.849, -0.107, 10.204], [-4.015, -11.143, 10.277], [-10.471, -9.184, 10.475], [-4.003, -2.773, 10.862], [-7.893, -2.454, 10.94], [-5.924, -0.092, 11.331], [-8.273, -9.396, 11.972], [-4.68, -8.097, 11.993], [-9.834, -6.063, 12.024], [-2.123, -0.992, 12.146], [-1.92, -3.479, 12.367], [-7.123, -6.873, 12.327], [-5.773, -1.998, 12.682], [-11.53, -11.118, 13.345], [-7.118, -4.397, 13.36], [-4.074, -4.332, 13.405], [-3.465, -2.071, 13.861], [-4.764, -0.081, 13.97], [-2.945, -7.278, 14.025], [-6.732, -8.794, 14.054], [-0.851, -2.298, 14.169], [-8.518, -6.937, 14.338], [-4.431, -9.008, 14.534], [-1.814, -4.711, 15.118], [-5.537, -6.53, 15.168], [-5.969, -11.265, 15.139], [-9.529, -9.169, 15.349], [-5.754, -2.365, 15.386], [-11.007, -11.303, 16.006], [-7.202, -4.531, 15.98], [-2.954, -2.297, 16.165], [-2.921, -6.867, 16.283], [-6.909, -8.982, 16.299], [-4.295, -9.08, 17.06], [-8.296, -6.776, 17.017], [-4.245, -4.511, 17.089], [-8.456, -2.249, 16.972], [-8.348, -11.416, 17.082], [-5.581, -6.764, 17.825], [-1.669, -4.547, 17.837], [-5.671, -2.268, 17.876], [-5.701, -11.335, 17.819], [-9.597, -9.079, 17.906], [-11.022, -11.363, 18.705], [-6.975, -9.064, 18.778], [-2.935, -6.811, 18.849], [-6.995, -4.502, 18.662], [-2.959, -2.258, 18.793], [-4.283, -9.091, 19.627], [-8.303, -6.772, 19.591], [-4.29, -4.513, 19.648], [-8.309, -2.252, 19.604], [-8.323, -11.365, 19.616], [-5.648, -2.281, 20.457], [-5.632, -11.339, 20.457], [-9.651, -9.138, 20.478], [-5.646, -6.747, 20.446], [-1.603, -4.488, 20.476], [-10.991, -11.329, 21.397], [-6.961, -9.086, 21.274], [-3.008, -6.78, 21.47], [-6.956, -4.509, 21.312], [-2.914, -2.283, 21.473], [-4.265, -4.527, 22.292], [-8.262, -2.187, 22.223], [-8.318, -11.442, 22.211], [-4.302, -9.047, 22.188], [-8.398, -6.818, 22.123]]}, "structure_relaxed_in_r2scan": {"lattice_angstrom": [[-8.027, 0.0, 0.0], [-4.013, -11.351, 0.0], [-2.866, -5.501, 39.203]], "species": ["Co", "Co", "Co", "Co", "Co", "Sc", "Sc", "Sc", "Sc", "Sc", "Co", "Co", "Ge", "Co", "Ge", "Ge", "Ge", "Ge", "Co", "Co", "Ge", "Ge", "Sc", "Sc", "Ge", "Sc", "Sc", "Sc", "Sc", "Ge", "Ge", "Ge", "Ge", "Ge", "Ge", "Ge", "Ge", "Ge", "Ge", "Ge", "Ge", "Ge", "Ge", "Ge", "Ge", "Ge", "Ge", "Ge", "Ge", "Ge", "Ge", "Ge", "Ge", "Ge", "Ge", "Ge", "Ge", "Ge", "Ge", "Ge", "Ge", "Ge", "Ge", "Ge", "Ge", "Ge", "Ge", "Ge", "Ge", "Ge", "Ge", "Ge", "Ge", "Ge", "Ge", "Ge", "Ge", "Ge", "Ge", "Ge", "Ge", "Ge", "Ge", "Ge", "Ge", "Ge", "Ge", "Ge", "Ge", "Ge", "Ge", "Ge", "Ge", "Ge", "Ge", "Ge", "Ge", "Ge", "Ge", "Ge", "Ge", "Ge", "Ge", "Ge", "Ge", "Ge", "Ge", "Ge", "Ge", "Ge", "Ge", "Ge", "Ge", "Ge", "Ge", "Ge", "Ge", "Sc", "Sc", "Co", "Sc", "Sc", "Sc", "Ge", "Co", "Ge", "Ge", "Sc", "Sc", "Ge", "Co", "Ge", "Ge", "Ge", "Ge", "Co", "Co", "Sc", "Sc", "Sc", "Sc", "Sc", "Co", "Co", "Co", "Co", "Co", "Sc", "Sc", "Sc", "Sc", "Sc", "Co", "Co", "Co", "Co", "Co", "Sc", "Sc", "Sc", "Sc", "Sc", "Co", "Co", "Co", "Co", "Co", "Sc", "Sc", "Sc", "Sc", "Sc", "Co", "Co", "Co", "Co", "Co", "Sc", "Sc", "Sc", "Sc", "Sc"], "cartesian_positions_angstrom": [[-6.887, -7.889, -16.246], [-10.82, -10.505, -16.139], [-2.778, -1.356, -16.163], [-2.819, -5.83, -16.178], [-6.868, -3.515, -16.16], [-4.16, -3.654, -15.474], [-8.131, -10.473, -15.395], [-3.826, -8.208, -15.087], [-8.081, -5.714, -15.133], [-8.209, -1.306, -14.987], [-5.497, -1.359, -14.471], [-1.925, -3.684, -14.389], [-6.409, -8.653, -14.209], [-5.508, -5.857, -14.151], [-3.172, -1.527, -13.868], [-2.59, -5.943, -13.897], [-10.343, -10.4, -13.802], [-6.325, -3.617, -13.867], [-5.921, -10.908, -13.811], [-8.794, -8.041, -13.747], [-8.431, -3.257, -12.702], [-7.242, -6.702, -12.548], [-3.853, -3.975, -12.376], [-7.885, -10.069, -12.319], [-4.588, -6.951, -12.271], [-4.403, -9.762, -12.158], [-6.363, -1.431, -12.05], [-1.842, -1.333, -11.54], [-9.9, -7.304, -11.6], [-5.95, -3.918, -10.268], [-1.953, -4.044, -10.254], [-7.885, -5.532, -10.23], [-10.036, -9.791, -10.15], [-6.162, -9.95, -10.071], [-4.176, -0.243, -10.064], [-7.958, -0.066, -9.984], [-4.045, -5.608, -10.046], [-8.008, -7.018, -8.132], [-10.002, -8.498, -8.042], [-6.062, -8.544, -8.05], [-2.007, -2.87, -8.054], [-4.028, -7.114, -8.056], [-6.019, -2.884, -8.03], [-8.012, -1.448, -7.979], [-4.041, -1.46, -7.973], [-10.033, -9.932, -6.02], [-6.02, -9.932, -6.02], [-6.02, -4.257, -6.02], [-2.007, -4.257, -6.02], [-8.027, -5.676, -6.02], [-4.013, -5.676, -6.02], [-8.027, -11.351, -6.02], [-4.013, -11.351, -6.02], [-8.027, -7.095, -4.013], [-4.013, -7.095, -4.013], [-4.013, -1.419, -4.013], [-8.027, -1.419, -4.013], [-6.02, -2.838, -4.013], [-2.007, -2.838, -4.013], [-6.02, -8.514, -4.013], [-10.033, -8.514, -4.013], [-6.02, -4.257, -2.007], [-2.007, -4.257, -2.007], [-6.02, -9.932, -2.007], [-10.033, -9.932, -2.007], [-8.027, -11.351, -2.007], [-4.013, -11.351, -2.007], [-4.013, -5.676, -2.007], [-8.027, -5.676, -2.007], [-4.013, -1.419, 0.0], [-8.027, -1.419, 0.0], [-4.013, -7.095, 0.0], [-8.027, -7.095, 0.0], [-6.02, -8.514, 0.0], [-10.033, -8.514, 0.0], [-2.007, -2.838, 0.0], [-6.02, -2.838, 0.0], [-6.02, -9.932, 2.007], [-10.033, -9.932, 2.007], [-2.007, -4.257, 2.007], [-6.02, -4.257, 2.007], [-4.013, -5.676, 2.007], [-8.027, -5.676, 2.007], [-4.013, -11.351, 2.007], [-8.027, -11.351, 2.007], [-4.013, -7.095, 4.013], [-8.027, -7.095, 4.013], [-8.027, -1.419, 4.013], [-4.013, -1.419, 4.013], [-2.007, -2.838, 4.013], [-6.02, -2.838, 4.013], [-10.033, -8.514, 4.013], [-6.02, -8.514, 4.013], [-2.007, -4.257, 6.02], [-6.02, -4.257, 6.02], [-10.033, -9.932, 6.02], [-6.02, -9.932, 6.02], [-4.013, -11.351, 6.02], [-8.027, -11.351, 6.02], [-8.027, -5.676, 6.02], [-4.013, -5.676, 6.02], [-8.042, -7.209, 7.911], [-4.014, -7.067, 7.979], [-5.992, -8.522, 7.989], [-1.951, -2.815, 8.036], [-10.086, -8.541, 8.057], [-3.996, -1.389, 8.084], [-6.013, -2.863, 8.099], [-7.978, -1.318, 8.126], [-7.966, -5.908, 9.963], [-1.909, -4.293, 10.05], [-6.069, -9.726, 10.114], [-4.023, -5.895, 10.135], [-6.067, -4.414, 10.13], [-3.853, -0.096, 10.218], [-4.014, -11.077, 10.22], [-10.418, -9.171, 10.426], [-4.003, -2.788, 10.92], [-7.925, -2.397, 10.918], [-5.966, -0.106, 11.243], [-8.29, -9.418, 12.061], [-4.706, -8.104, 11.996], [-9.87, -6.076, 12.017], [-2.152, -0.992, 12.216], [-1.911, -3.46, 12.347], [-7.15, -6.889, 12.307], [-5.798, -1.952, 12.675], [-11.549, -11.16, 13.33], [-7.134, -4.407, 13.332], [-4.076, -4.332, 13.547], [-3.51, -2.072, 13.858], [-4.83, -0.1, 14.071], [-2.929, -7.335, 13.979], [-6.699, -8.817, 14.061], [-0.934, -2.321, 14.203], [-8.495, -6.963, 14.329], [-4.407, -9.041, 14.557], [-1.74, -4.756, 15.145], [-5.526, -6.533, 15.156], [-5.973, -11.27, 15.138], [-9.525, -9.168, 15.349], [-5.792, -2.405, 15.352], [-10.996, -11.325, 16.023], [-7.132, -4.572, 16.041], [-2.92, -2.34, 16.125], [-2.902, -6.863, 16.252], [-6.914, -9.03, 16.305], [-4.3, -9.077, 17.043], [-8.265, -6.798, 17.018], [-4.261, -4.523, 17.046], [-8.424, -2.264, 16.963], [-8.355, -11.423, 17.059], [-5.592, -6.771, 17.824], [-1.652, -4.553, 17.834], [-5.681, -2.278, 17.853], [-5.685, -11.346, 17.811], [-9.605, -9.075, 17.89], [-11.018, -11.362, 18.694], [-6.974, -9.075, 18.776], [-2.948, -6.799, 18.808], [-6.992, -4.511, 18.683], [-2.968, -2.276, 18.76], [-4.294, -9.08, 19.61], [-8.312, -6.787, 19.59], [-4.307, -4.517, 19.634], [-8.323, -2.263, 19.59], [-8.326, -11.355, 19.595], [-5.653, -2.274, 20.445], [-5.634, -11.351, 20.433], [-9.67, -9.121, 20.454], [-5.642, -6.754, 20.446], [-1.631, -4.502, 20.471], [-11.004, -11.322, 21.367], [-6.979, -9.076, 21.275], [-3.016, -6.786, 21.439], [-6.976, -4.525, 21.294], [-2.928, -2.272, 21.439], [-4.27, -4.509, 22.292], [-8.278, -2.205, 22.207], [-8.314, -11.423, 22.189], [-4.299, -9.046, 22.172], [-8.401, -6.825, 22.12]]}}], "notes_on_the_results": {"notes": ["in all of its cells the two crystals have mixed, so the interface isn't abrupt: the barrier there is that of the mixed layer found, and not of the contact's own crystal and face, and the interface energy includes the heat of that reaction, as far as this thin cell and short search let it go", "the search could add or remove atoms at the chemical potentials given, as if from a reservoir, and the interface energy includes what that gained; had the two crystals been their only source, with pure elements left over, the same cells would give −0.18 J/m², or less if those elements reacted in turn"]}, "run_times": ["structure search with the learned potential PET-MAD, 7 runs (92 to 251 atoms): 395 to 1,077 s each on 16 vCPUs (AMD EPYC, Intel Xeon).", "r²SCAN relaxation in our DFT code, 2 runs (92 to 151 atoms): 127 to 180 s each on 16 vCPUs (AMD EPYC, Intel Xeon).", "r²SCAN single point in our DFT code (92 atoms): 391 s on 16 vCPUs (AMD EPYC).", "r²SCAN single point in our DFT code, 2 runs (151 to 182 atoms): 147 to 380 s each on 60 vCPUs (AMD EPYC, Intel Xeon).", "r²SCAN relaxation in our DFT code (182 atoms): 230 s on 60 vCPUs (AMD EPYC)."]}